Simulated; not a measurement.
{"formula": "Ta3PtN", "space_group": "P2_1/m", "property": "Bader charges", "method": {"name": "r²SCAN, with Bader's analysis of the density", "program": "our DFT code", "known_error": "In our tests on over 100 crystals, our DFT code's and VASP's mean charges of an element differed by 0.01 e in the median, and by about 0.3 e at most, in perchlorates, where our DFT code's match a calculation with all the electrons."}, "notes": ["Sites are numbered by element in the order of the structure's list, and are given only where an element's atoms differ by 0.05 e or more.", "A Bader charge is not an oxidation state: in a salt it's usually smaller, and in an alloy it also counts how the atoms share the space.", "Our own script averages the atoms' charges, and gives any maximum of the density on a bond between two like atoms of a non-metal or metalloid to those atoms.", "Electrons between the atoms, as in an electride, count as an atom's unless the density has a maximum there.", "The values leave out spin–orbit coupling."], "values": {"mean_charges_e": {"Ta": 1.07, "Pt": -1.39, "N": -1.83}, "charges_of_unlike_sites_e": {"Ta1": 0.96, "Ta2": 1.42, "Ta3": 0.84}, "mean_basin_volumes_Å3": {"Ta": 14.3, "Pt": 20.2, "N": 9.7}}, "structure": {"cell": {"a": 5.967, "b": 3.071, "c": 7.958, "beta": 90.52}, "sites": [["Ta", "2e", 0.1342, 0.25, 0.1305], ["Ta", "2e", 0.6387, 0.25, 0.1482], ["Ta", "2e", 0.6472, 0.25, 0.5955], ["Pt", "2e", 0.1166, 0.25, 0.6309], ["N", "2e", 0.6156, 0.25, 0.8688]], "relaxed_in": "r²SCAN", "starting_structure": "a calculated one from the Alexandria database"}, "ground_state": {"method": "r²SCAN", "program": "our DFT code", "energy_above_hull_meV_per_atom": 96, "magnetic_order": "none"}, "run_times": {"this_property": ["Our DFT code, r²SCAN single point with Bader charges (10 atoms, 560 k-points): 23 s on 16 vCPUs (Intel Xeon)."]}}